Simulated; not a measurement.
{"formula": "BaLaCuRuO6", "space_group": "I-4", "property": "Bader charges", "method": {"name": "r²SCAN+U (U = 3 eV on Cu), with Bader's analysis of the density", "program": "our DFT code", "known_error": "In our tests on over 100 crystals, our DFT code's and VASP's mean charges of an element differed by 0.01 e in the median, and by about 0.3 e at most, in perchlorates, where our DFT code's match a calculation with all the electrons."}, "notes": ["A Bader charge is not an oxidation state: in a salt it's usually smaller, and in an alloy it also counts how the atoms share the space.", "Our own script averages the atoms' charges, and gives any maximum of the density on a bond between two like atoms of a non-metal or metalloid to those atoms.", "The remaining notes are on the crystal's structure and ground state.", "r²SCAN+U can choose the wrong magnetic order, or give one to a crystal that really has none.", "Where Cu is beyond divalent, the gap and the moments can be false: r²SCAN with a U gave both to LaCuO₃, whose films are paramagnetic metals (Wang et al., arXiv:2504.07369, 2025)."], "caution": "The crystal's structure or ground state is in some doubt; see the notes after the results.", "values": {"mean_charges_e": {"Ba": 1.58, "La": 2.18, "Cu": 1.24, "Ru": 2.06, "O": -1.18}, "mean_basin_volumes_Å3": {"Ba": 20.3, "La": 18.1, "Cu": 8.8, "Ru": 9.7, "O": 11.7}}, "structure": {"cell": {"a": 5.458, "c": 8.527}, "sites": [["Ba", "2a", 0, 0, 0], ["La", "2b", 0, 0, 0.5], ["Cu", "2c", 0, 0.5, 0.25], ["Ru", "2d", 0, 0.5, 0.75], ["O", "4f", 0, 0.5, 0.5211], ["O", "8g", 0.197, 0.2011, 0.7301]], "relaxed_in": "r²SCAN+U (U = 3 eV on Cu)", "starting_structure": "a calculated one from the Alexandria database"}, "ground_state": {"method": "r²SCAN+U", "program": "our DFT code", "energy_above_hull_meV_per_atom": 31, "magnetic_order": "antiferromagnetic"}, "notes_on_the_results": {"notes": ["The remaining notes are on the crystal's structure and ground state.", "In rougher runs, whose k-points may differ, another magnetic order lies only 1.9 meV per Cu or Ru atom above the one that is given, and has a gap in r²SCAN+U that is about 0.5 eV wider.", "The crystal has moments on Ru, which has no U, and in our tests on such compounds the gap in r²SCAN+U was typically a third of HSE06's.", "The ground state leaves out spin–orbit coupling, which is strong on Ru, and can change or remove the moments, and with them the order and any gap."]}, "run_times": {"this_property": ["Our DFT code, r²SCAN+U single point with Bader charges (20 atoms, 150 k-points, spin-polarised): 23 s on 16 vCPUs (AMD EPYC)."]}}